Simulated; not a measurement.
{"fragment": "CH3N(CH3)CH2CHN(C)CH3", "formula": "C6H12N2", "face": "CoAl(110)", "about": "Part of a network of reactions for the thermal atomic layer deposition of CoAl on itself. The slab was cut from the crystal at rev-vdW-DF2's lattice (a = 2.839 Å), and is 6.2 Å thick, with its lowest 50% of atoms held and Al and Co outermost. It's the face that NiAl and RhAl have lowest in rev-vdW-DF2, and its surface energy is 5% above that of CoAl's own lowest, (210), at the middle of the film's range of chemical potentials. In rev-vdW-DF2's tests of this slab with Cl, CO and an adatom, a finer k-mesh than the energies' moved an energy of adsorption by up to 0.02 eV (0.8%), a wider cell (where the site was the same) by 0.006 eV (0.3%), and more held layers by 0.04 eV (1.9%), where the percentages are of those energies' mean size. The clean slab has no moment in rev-vdW-DF2, but r²SCAN+rVV10 has a magnetic state that is 41 meV an atom lower, which isn't used.", "method": "Plane-wave PAW DFT. rev-vdW-DF2 made the structures and vibrations, from starts that learned potentials proposed, and r²SCAN+rVV10, optB88-vdW and RPBE are single points on those structures. optB88-vdW is close kin to rev-vdW-DF2, so their agreement shows little, and RPBE has no dispersion, so it binds large fragments too weakly. A star marks what is adsorbed. Each fragment is alone in its cell on a clean face, where a film that grows is crowded and rough. Energies are electronic, with no zero-point energy unless they say so. The slab is Al32Co32, with its lowest 32 atoms held, in a cell of 0.91 nm² by 25 Å, with a dipole correction. Its k-mesh is 2×2 shifted for structures and 3×3 shifted for energies, which are extrapolated from a Gaussian smearing of 0.2 eV. Each energy had a search for lower electronic states. rev-vdW-DF2's also tested for a magnet, and the other methods have spin only where it found one. Free molecules and solids were relaxed in rev-vdW-DF2 too, in cells and meshes of their own, and each method has one cutoff for them and the slab. Atoms count as bonded within 1.22 times the sum of their covalent radii plus 0.1 Å, and hollows of different stacking aren't told apart. Wavenumbers are with the slab held still, so by the reduced mass the stretch of a bond to one of its atoms is too low, by up to about half where that atom is much the lighter.", "search": "The learned potential PET-MAD relaxed 112 starts, which were made by docking it at random sites. It then tried 96 changes to the lowest. Another learned potential relaxed 144 more starts. DFT relaxed 3 of the proposed structures.", "known_errors": ["Against 9 binding energies of H, O and small molecules on Ru, Rh and Ir, derived from measurements, the mean absolute error was 0.33 eV (29% of the mean size) in rev-vdW-DF2, 0.49 (43%) in r²SCAN+rVV10, 0.33 (29%) in optB88-vdW and 0.29 (25%) in RPBE. In rev-vdW-DF2, all of them were too strong. RPBE's error is mostly that of NH₃ and two alkanes, which it binds too weakly or not at all. In rev-vdW-DF2, 7 differences between them of over 0.2 eV (0.61 on average) were 25% off, and 100% had the right sign. So rev-vdW-DF2 missed our pass mark (0.2 eV and 25%, with differences under 50% off and 85% right in sign). Trends between faces are barely tested. No measured case had a halogen, a precursor or a large ligand, or was on Mo or a compound.", "A random 75 early fragments were searched again, about three times as hard and from another seed. In rev-vdW-DF2 that found a state over 0.1 eV lower (3% of a mean formation energy) in 6 of them, by at most 0.8 eV. The larger ones among them had had about 50 to 65 starts on PET-MAD, where later ones have 112."], "first_starts_that_became_something_else_on_PET-MAD": {"cyclo[CH2CHN(CH3)CN(CH3)2]*": 2, "cyclo[CCH(CH2N(CH3)2)N(CH3)]*": 2, "CH3N(CH2)CH2CHN(C)CH3* + H*": 1}, "formation_energy_eV": {"reaction": "6 CH4(g) + 2 NH3(g) → CH3N(CH3)CH2CHN(C)CH3* + 9 H2(g)", "rev-vdW-DF2": 5.34, "r²SCAN+rVV10": 6.07, "optB88-vdW": 5.33, "RPBE": 8.22, "range": "2.89 eV, 46% of their mean size (0.74 eV without RPBE)", "signs": "agree"}, "in_rev-vdW-DF2": {"bonded": "C to 2 Al and 2 Co; C to 1 Co; N to 1 Al", "bonds_to_the_slab_Å": {"C1–Co(s)": [1.77, 1.93], "C1–Al(s)": [2.44, 2.47], "C7–Co(s)": [2.08], "N12–Al(s)": [2.21]}, "own_bonds_Å": {"C1–N2": 1.33, "N2–C3": 1.45, "N2–C7": 1.47, "C7–C9": 1.52, "C9–N12": 1.48, "N12–C13": 1.48, "N12–C17": 1.48}, "bader_charge_e": -0.94, "bader_charges_e": {"C1": -0.2, "N2": -1.14, "C3": 0.33, "C7": 0.13, "C9": 0.3, "N12": -1.09, "C13": 0.28, "C17": 0.28}, "work_function_eV": {"clean": 5.0, "with_it": 3.3}, "d_band_centre_of_the_bonded_atoms_when_clean_eV": -0.72, "largest_move_of_a_slab_atom_Å": 0.28, "wavenumbers_cm-1": "66 79 103 120 138 163 185 213 243 261 270 295 330 362 407 421 465 529 566 613 772 812 938 965 1000 1024 1034 1061 1073 1086 1131 1155 1193 1224 1264 1279 1343 1371 1377 1396 1409 1417 1424 1425 1430 1435 1448 1509 2826 2852 2888 2895 2903 2950 2974 2979 2988 3014 3028 3046", "poses_and_their_eV_above_it_on_the_structures_mesh": [["C to 2 Al and 2 Co; C to 1 Co; N to 1 Al", 0.0], ["C to 2 Al and 2 Co; C to 1 Co; N to 1 Co", 0.1], ["C to 1 Al and 2 Co; C to 1 Co; N to 1 Co", 0.51]], "structure_Å": "C1 0.00 0.00 1.18; N2 0.39 0.37 2.40; C3 0.33 -0.42 3.62; H4 -0.45 -1.19 3.48; H5 1.30 -0.92 3.81; H6 0.07 0.21 4.48; C7 1.36 1.43 2.08; H8 2.37 1.03 2.30; C9 1.23 2.73 2.86; H10 1.19 2.54 3.95; H11 2.15 3.30 2.65; N12 0.09 3.60 2.49; C13 -1.18 3.08 3.03; H14 -1.15 3.08 4.13; H15 -2.01 3.71 2.67; H16 -1.36 2.05 2.68; C17 0.30 4.95 3.06; H18 -0.50 5.62 2.71; H19 0.29 4.90 4.16; H20 1.26 5.36 2.72; Al(s) -1.64 1.35 -0.07; Al(s) 1.79 -1.09 -0.08; Co(s) 0.89 1.30 0.06; Co(s) -0.70 -0.94 -0.14; Al(s) 0.04 3.64 0.28"}, "run_times": ["a search for a fragment's poses with the learned potential PET-MAD (84 atoms): 523 s on 16 vCPUs (AMD EPYC).", "relaxations with a learned potential, and not DFT (84 atoms): 18 s on one shared H100.", "rev-vdW-DF2 relaxation of a slab, 4 runs (64 to 84 atoms): 17 to 434 s each on 16 vCPUs (AMD EPYC, Intel Xeon).", "rev-vdW-DF2 single point on a slab, with a search for lower electronic states, 4 runs (64 to 84 atoms): 11 to 1,397 s each on 16 vCPUs (AMD EPYC, Intel Xeon).", "r²SCAN+rVV10 single point on a slab, with a search for lower electronic states, 2 runs (64 to 84 atoms): 66 to 128 s each on 16 vCPUs (AMD EPYC, Intel Xeon).", "optB88-vdW single point on a slab, with a search for lower electronic states, 2 runs (64 to 84 atoms): 23 to 35 s each on 16 vCPUs (AMD EPYC).", "RPBE single point on a slab, with a search for lower electronic states, 2 runs (64 to 84 atoms): 18 to 29 s each on 16 vCPUs (AMD EPYC).", "rev-vdW-DF2 force constants of an adsorbate by finite differences in the DFT code, 4 runs (84 atoms): 496 to 827 s each on 16 vCPUs (Intel Xeon)."]}